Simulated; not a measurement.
{"formula": "PdCuAuZn", "space_group": "F-43m", "property": "Mössbauer parameters", "of": {"nucleus": "197Au"}, "method": {"name": "r²SCAN", "program": "dft", "known_error": "In our tests on ten salts, and no alloy, its splittings missed the measured ones by 0.4 mm/s on average, and by as much where they were small."}, "notes": ["The parameters are for atoms at rest. They are calculated with harder PAW data than usual. Velocities are for the γ ray of 77.3 keV.", "The values leave out spin–orbit coupling."], "values": {"sites": {"Au": {"isomer_shift_mm_per_s": null, "quadrupole_splitting_mm_per_s": 0}}}, "structure": {"cell": {"a": 6.106}, "sites": [["Pd", "4a", 0, 0, 0], ["Cu", "4c", 0.25, 0.25, 0.25], ["Au", "4b", 0.5, 0.5, 0.5], ["Zn", "4d", 0.75, 0.75, 0.75]], "relaxed_in": "r²SCAN", "starting_structure": "a calculated one from the Alexandria database"}, "ground_state": {"method": "r²SCAN", "program": "dft", "energy_above_hull_meV_per_atom": 39, "magnetic_order": "none"}, "notes_on_the_results": {"notes": ["At Au the isomer shift comes out as +1.94 mm/s.", "By Löwdin's projections, Au's d orbitals hold 9.76 electrons. These counts move charge from anions to cations, so they compare only between sites with like neighbours, and to about 0.03 electron.", "The isomer shift is against a source in Pt, from the density at the nucleus by a straight line that is fitted to the measured shifts of 12 sites. It misses those by nearly a fifth of their range, so the shift isn't given as a value."]}, "run_times": {"this_property": ["r²SCAN single point with electric field gradients, 2 runs (4 atoms, 800 eV cutoff): 43 s (19×19×19 k-mesh) and 1.9 min (26×26×26 k-mesh) on 4 vCPUs (AMD EPYC).", "r²SCAN single point (4 atoms, 16×16×16 k-mesh): 21 s on 4 vCPUs (AMD EPYC).", "Together these used 12 vCPU-minutes."]}}